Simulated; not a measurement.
{"formula": "AgIn", "space_group": "Pmmn", "property": "plasma frequency and Fermi velocity", "method": {"name": "r²SCAN", "program": "The DFT code and BoltzTraP2 26.3.1", "known_error": "In our tests on 28 metals, its plasma frequencies missed the measured ones by 13% in the median and were mostly too high, most of all in the magnets Fe and FeSn, at 1.7 and 2.6 times the measured."}, "notes": ["BoltzTraP2 interpolated the bands from 1001 irreducible k-points. The sums over the Fermi surface are at 300 K, without spin–orbit coupling. The plasma frequency is Drude's, unscreened. All electrons are taken to have one mean free path λ, which isn't calculated. Correlations that make electrons heavier are left out."], "values": {"plasma_frequency_eV": 7.13, "rms_fermi_velocity_1e5_m_per_s": 11.9, "resistivity_times_mean_free_path_1e-16_ohm_m2": 12.1, "lowest_plasma_frequency_eV": 6.32, "highest_plasma_frequency_eV": 7.63, "resistivity_times_mean_free_path_along_best_axis_1e-16_ohm_m2": 10.7, "resistivity_times_mean_free_path_along_worst_axis_1e-16_ohm_m2": 14.7}, "structure": {"origin_choice": 2, "cell": {"a": 3.132, "b": 5.21, "c": 5.044}, "sites": [["Ag", "2a", 0.25, 0.25, 0.1016], ["In", "2b", 0.25, 0.75, 0.3897]], "relaxed_in": "r²SCAN", "starting_structure": "a calculated one from the Alexandria database"}, "ground_state": {"method": "r²SCAN", "program": "dft", "energy_above_hull_meV_per_atom": 62, "magnetic_order": "none"}, "notes_on_the_results": {"notes": ["The plasma frequency is 7.63 eV along a, 7.38 along b and 6.32 along c, with a root mean square of 7.13. On their own k-mesh, these sums have 0.28 states per eV and atom at the Fermi level.", "The resistivity times λ is 10.7 × 10⁻¹⁶ Ω m² along a, 11.6 along b and 14.7 along c, with a harmonic mean of 12.1.", "The remaining notes are on the crystal's structure and ground state.", "Another structure of this formula, one from Alexandria in space group Pnma, lies 26 meV per atom below the crystal."]}, "run_times": {"this_property": ["r²SCAN single point with band energies, 4 runs (4 atoms, 540 k-points): from 13 s (bands at 160 k-points) to 27 s (bands at 320 k-points) on 4 vCPUs (Intel Xeon), summing to 85 s.", "r²SCAN single point with band energies (4 atoms, 540 k-points, bands at 1,001 k-points): 9 s on 16 vCPUs (Intel Xeon).", "BoltzTraP2, band interpolation and Boltzmann transport, 3 runs (4 atoms, 4 bands): from 8 s (160 irreducible k-points) to 9 s (1,001 irreducible k-points) on 4 vCPUs (AMD EPYC), summing to 26 s.", "Together these used 9.8 vCPU-minutes."]}}